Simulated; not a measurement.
{"series": "on β-Si₃N₄(0001) with 6.0 NH₂ and 6.0 NH per nm²: GaL₃ binds at N–H and loses L as HL", "what_changes": "the ligand L", "about": "These values are gathered from the members' own records, and the series may have further members that aren't given here. A pair of members is compared in the methods that have both. The methods disagree on it if two put it in opposite orders, each by more than any stated margin, and it's otherwise too close to tell if one is within that margin. Signs are counted likewise. A percentage is null where the mean size is within the margin. Agreement between methods doesn't show that they're right.", "quantities": [{"quantity": "the barrier from the lowest earlier minimum on the surface to the saddle, in eV", "methods_and_checks": ["Plane-wave PAW DFT on slabs in the DFT code, with no zero-point terms. A learned potential proposed the structures, r²SCAN+rVV10 converged them, and any other method is a single point on those. This sort of step missed our check against measurements. Against 4 measured apparent activation energies, of silanes with silica's OH and of water with Al–CH₃, with zero-point terms added, r²SCAN+rVV10 was off by 0.27 eV on average (31% of their mean size), and too low in 2. On the same structures the error was 0.26 eV (30%) in HSE06-D3(BJ), 0.28 eV (33%) in rev-vdW-DF2, 0.48 eV (56%) in RPBE. Of 5 differences over 0.3 eV between those cases, r²SCAN+rVV10 had the right sign in 3, and was off by 0.45 eV (55%) on average. One reference was measured in supercritical CO₂, and one is our slope through two measured rates. No barrier of a metal precursor, or on a nitride, was checked. As a rough test of energies, one molecule's ligand exchanges in r²SCAN+rVV10 released this share of a whole cycle's measured heat, which includes the film's condensation: 72% for Al₂O₃. RPBE has no dispersion term, so can put a state that dispersion binds, as it does a large adsorbed molecule, far too high. The methods' agreement is therefore also counted without it. A value “on a cluster” is a hybrid's on the slab, corrected to the named method on a cluster that is cut from it, and so isn't independent of that hybrid's."], "members": [{"member": "Et", "r²SCAN+rVV10": 1.37, "CCSD(T) on a cluster": 1.58, "HSE06-D3(BJ)": 1.38, "rev-vdW-DF2": 1.29, "RPBE": 1.36, "ωB97M-V": 1.57}, {"member": "Me", "r²SCAN+rVV10": 1.38, "CCSD(T) on a cluster": 1.59, "HSE06-D3(BJ)": 1.42, "rev-vdW-DF2": 1.31, "RPBE": 1.37, "ωB97M-V": 1.57}], "agreement": {"margin": 0.03, "all methods but CCSD(T) on a cluster and RPBE": {"on_each_member's_sign": {"agree": 2, "disagree": 0}, "on_each_pair's_order": {"agree": 0, "disagree": 0, "too_close_to_tell": 1}}, "all methods": {"on_each_member's_sign": {"agree": 2, "disagree": 0}, "on_each_pair's_order": {"agree": 0, "disagree": 0, "too_close_to_tell": 1}}, "HSE06-D3(BJ) against r²SCAN+rVV10": {"on_each_member's_sign": {"agree": 2, "disagree": 0}, "on_each_pair's_order": {"agree": 0, "disagree": 0, "too_close_to_tell": 1}, "mean_difference": 0.025, "mean_absolute_difference_as_percent_of_the_mean_size": 1.8, "mean_absolute_difference_in_changes_between_members_as_percent_of_their_mean_size": null}, "rev-vdW-DF2 against r²SCAN+rVV10": {"on_each_member's_sign": {"agree": 2, "disagree": 0}, "on_each_pair's_order": {"agree": 0, "disagree": 0, "too_close_to_tell": 1}, "mean_difference": -0.075, "mean_absolute_difference_as_percent_of_the_mean_size": 5.5, "mean_absolute_difference_in_changes_between_members_as_percent_of_their_mean_size": null}, "ωB97M-V against r²SCAN+rVV10": {"on_each_member's_sign": {"agree": 2, "disagree": 0}, "on_each_pair's_order": {"agree": 0, "disagree": 0, "too_close_to_tell": 1}, "mean_difference": 0.195, "mean_absolute_difference_as_percent_of_the_mean_size": 14.2, "mean_absolute_difference_in_changes_between_members_as_percent_of_their_mean_size": null}, "CCSD(T) on a cluster against r²SCAN+rVV10": {"on_each_member's_sign": {"agree": 2, "disagree": 0}, "on_each_pair's_order": {"agree": 0, "disagree": 0, "too_close_to_tell": 1}, "mean_difference": 0.21, "mean_absolute_difference_as_percent_of_the_mean_size": 15.3, "mean_absolute_difference_in_changes_between_members_as_percent_of_their_mean_size": null}, "RPBE against r²SCAN+rVV10": {"on_each_member's_sign": {"agree": 2, "disagree": 0}, "on_each_pair's_order": {"agree": 0, "disagree": 0, "too_close_to_tell": 1}, "mean_difference": -0.01, "mean_absolute_difference_as_percent_of_the_mean_size": 0.7, "mean_absolute_difference_in_changes_between_members_as_percent_of_their_mean_size": null}}}, {"quantity": "the largest rise on the whole way from the reactants to the products, any desorption included, in eV", "methods_and_checks": ["Plane-wave PAW DFT on slabs in the DFT code, with no zero-point terms. A learned potential proposed the structures, r²SCAN+rVV10 converged them, and any other method is a single point on those. This sort of step missed our check against measurements. Against 4 measured apparent activation energies, of silanes with silica's OH and of water with Al–CH₃, with zero-point terms added, r²SCAN+rVV10 was off by 0.27 eV on average (31% of their mean size), and too low in 2. On the same structures the error was 0.26 eV (30%) in HSE06-D3(BJ), 0.28 eV (33%) in rev-vdW-DF2, 0.48 eV (56%) in RPBE. Of 5 differences over 0.3 eV between those cases, r²SCAN+rVV10 had the right sign in 3, and was off by 0.45 eV (55%) on average. One reference was measured in supercritical CO₂, and one is our slope through two measured rates. No barrier of a metal precursor, or on a nitride, was checked. As a rough test of energies, one molecule's ligand exchanges in r²SCAN+rVV10 released this share of a whole cycle's measured heat, which includes the film's condensation: 72% for Al₂O₃. RPBE has no dispersion term, so can put a state that dispersion binds, as it does a large adsorbed molecule, far too high. The methods' agreement is therefore also counted without it. A value “on a cluster” is a hybrid's on the slab, corrected to the named method on a cluster that is cut from it, and so isn't independent of that hybrid's."], "members": [{"member": "Et", "r²SCAN+rVV10": 1.37, "CCSD(T) on a cluster": 1.58, "HSE06-D3(BJ)": 1.38, "rev-vdW-DF2": 1.29, "RPBE": 1.6, "ωB97M-V": 1.57}, {"member": "Me", "r²SCAN+rVV10": 1.38, "CCSD(T) on a cluster": 1.59, "HSE06-D3(BJ)": 1.42, "rev-vdW-DF2": 1.31, "RPBE": 1.37, "ωB97M-V": 1.57}], "agreement": {"margin": 0.03, "all methods but CCSD(T) on a cluster and RPBE": {"on_each_member's_sign": {"agree": 2, "disagree": 0}, "on_each_pair's_order": {"agree": 0, "disagree": 0, "too_close_to_tell": 1}}, "all methods": {"on_each_member's_sign": {"agree": 2, "disagree": 0}, "on_each_pair's_order": {"agree": 0, "disagree": 1}}, "HSE06-D3(BJ) against r²SCAN+rVV10": {"on_each_member's_sign": {"agree": 2, "disagree": 0}, "on_each_pair's_order": {"agree": 0, "disagree": 0, "too_close_to_tell": 1}, "mean_difference": 0.025, "mean_absolute_difference_as_percent_of_the_mean_size": 1.8, "mean_absolute_difference_in_changes_between_members_as_percent_of_their_mean_size": null}, "rev-vdW-DF2 against r²SCAN+rVV10": {"on_each_member's_sign": {"agree": 2, "disagree": 0}, "on_each_pair's_order": {"agree": 0, "disagree": 0, "too_close_to_tell": 1}, "mean_difference": -0.075, "mean_absolute_difference_as_percent_of_the_mean_size": 5.5, "mean_absolute_difference_in_changes_between_members_as_percent_of_their_mean_size": null}, "ωB97M-V against r²SCAN+rVV10": {"on_each_member's_sign": {"agree": 2, "disagree": 0}, "on_each_pair's_order": {"agree": 0, "disagree": 0, "too_close_to_tell": 1}, "mean_difference": 0.195, "mean_absolute_difference_as_percent_of_the_mean_size": 14.2, "mean_absolute_difference_in_changes_between_members_as_percent_of_their_mean_size": null}, "CCSD(T) on a cluster against r²SCAN+rVV10": {"on_each_member's_sign": {"agree": 2, "disagree": 0}, "on_each_pair's_order": {"agree": 0, "disagree": 0, "too_close_to_tell": 1}, "mean_difference": 0.21, "mean_absolute_difference_as_percent_of_the_mean_size": 15.3, "mean_absolute_difference_in_changes_between_members_as_percent_of_their_mean_size": null}, "RPBE against r²SCAN+rVV10": {"on_each_member's_sign": {"agree": 2, "disagree": 0}, "on_each_pair's_order": {"agree": 0, "disagree": 0, "too_close_to_tell": 1}, "mean_difference": 0.11, "mean_absolute_difference_as_percent_of_the_mean_size": 8.7, "mean_absolute_difference_in_changes_between_members_as_percent_of_their_mean_size": null}}}, {"quantity": "the saddle's energy from the gas, in eV", "methods_and_checks": ["Plane-wave PAW DFT on slabs in the DFT code, with no zero-point terms. A learned potential proposed the structures, r²SCAN+rVV10 converged them, and any other method is a single point on those. This sort of step missed our check against measurements. Against 4 measured apparent activation energies, of silanes with silica's OH and of water with Al–CH₃, with zero-point terms added, r²SCAN+rVV10 was off by 0.27 eV on average (31% of their mean size), and too low in 2. On the same structures the error was 0.26 eV (30%) in HSE06-D3(BJ), 0.28 eV (33%) in rev-vdW-DF2, 0.48 eV (56%) in RPBE. Of 5 differences over 0.3 eV between those cases, r²SCAN+rVV10 had the right sign in 3, and was off by 0.45 eV (55%) on average. One reference was measured in supercritical CO₂, and one is our slope through two measured rates. No barrier of a metal precursor, or on a nitride, was checked. As a rough test of energies, one molecule's ligand exchanges in r²SCAN+rVV10 released this share of a whole cycle's measured heat, which includes the film's condensation: 72% for Al₂O₃. RPBE has no dispersion term, so can put a state that dispersion binds, as it does a large adsorbed molecule, far too high. The methods' agreement is therefore also counted without it. A value “on a cluster” is a hybrid's on the slab, corrected to the named method on a cluster that is cut from it, and so isn't independent of that hybrid's."], "members": [{"member": "Et", "r²SCAN+rVV10": 0.16, "CCSD(T) on a cluster": 0.31, "HSE06-D3(BJ)": 0.12, "rev-vdW-DF2": 0.3, "RPBE": 1.6, "ωB97M-V": 0.34}, {"member": "Me", "r²SCAN+rVV10": 0.31, "CCSD(T) on a cluster": 0.48, "HSE06-D3(BJ)": 0.28, "rev-vdW-DF2": 0.42, "RPBE": 1.28, "ωB97M-V": 0.52}], "agreement": {"margin": 0.03, "all methods but CCSD(T) on a cluster and RPBE": {"on_each_member's_sign": {"agree": 2, "disagree": 0}, "on_each_pair's_order": {"agree": 1, "disagree": 0}}, "all methods": {"on_each_member's_sign": {"agree": 2, "disagree": 0}, "on_each_pair's_order": {"agree": 0, "disagree": 1}}, "HSE06-D3(BJ) against r²SCAN+rVV10": {"on_each_member's_sign": {"agree": 2, "disagree": 0}, "on_each_pair's_order": {"agree": 1, "disagree": 0}, "mean_difference": -0.035, "mean_absolute_difference_as_percent_of_the_mean_size": 14.9, "mean_absolute_difference_in_changes_between_members_as_percent_of_their_mean_size": 6.7}, "rev-vdW-DF2 against r²SCAN+rVV10": {"on_each_member's_sign": {"agree": 2, "disagree": 0}, "on_each_pair's_order": {"agree": 1, "disagree": 0}, "mean_difference": 0.125, "mean_absolute_difference_as_percent_of_the_mean_size": 53.2, "mean_absolute_difference_in_changes_between_members_as_percent_of_their_mean_size": 20.0}, "ωB97M-V against r²SCAN+rVV10": {"on_each_member's_sign": {"agree": 2, "disagree": 0}, "on_each_pair's_order": {"agree": 1, "disagree": 0}, "mean_difference": 0.195, "mean_absolute_difference_as_percent_of_the_mean_size": 83.0, "mean_absolute_difference_in_changes_between_members_as_percent_of_their_mean_size": 20.0}, "CCSD(T) on a cluster against r²SCAN+rVV10": {"on_each_member's_sign": {"agree": 2, "disagree": 0}, "on_each_pair's_order": {"agree": 1, "disagree": 0}, "mean_difference": 0.16, "mean_absolute_difference_as_percent_of_the_mean_size": 68.1, "mean_absolute_difference_in_changes_between_members_as_percent_of_their_mean_size": 13.3}, "RPBE against r²SCAN+rVV10": {"on_each_member's_sign": {"agree": 2, "disagree": 0}, "on_each_pair's_order": {"agree": 0, "disagree": 1}, "mean_difference": 1.21, "mean_absolute_difference_as_percent_of_the_mean_size": 512.8, "mean_absolute_difference_in_changes_between_members_as_percent_of_their_mean_size": 313.3}}}, {"quantity": "the adsorption energy, in eV", "methods_and_checks": ["Plane-wave PAW DFT on slabs in the DFT code, with no zero-point terms. A learned potential proposed the structures, r²SCAN+rVV10 converged them, and any other method is a single point on those. This sort of step missed our check against measurements. Against 4 measured apparent activation energies, of silanes with silica's OH and of water with Al–CH₃, with zero-point terms added, r²SCAN+rVV10 was off by 0.27 eV on average (31% of their mean size), and too low in 2. On the same structures the error was 0.26 eV (30%) in HSE06-D3(BJ), 0.28 eV (33%) in rev-vdW-DF2, 0.48 eV (56%) in RPBE. Of 5 differences over 0.3 eV between those cases, r²SCAN+rVV10 had the right sign in 3, and was off by 0.45 eV (55%) on average. One reference was measured in supercritical CO₂, and one is our slope through two measured rates. No barrier of a metal precursor, or on a nitride, was checked. As a rough test of energies, one molecule's ligand exchanges in r²SCAN+rVV10 released this share of a whole cycle's measured heat, which includes the film's condensation: 72% for Al₂O₃. RPBE has no dispersion term, so can put a state that dispersion binds, as it does a large adsorbed molecule, far too high. The methods' agreement is therefore also counted without it. A value “on a cluster” is a hybrid's on the slab, corrected to the named method on a cluster that is cut from it, and so isn't independent of that hybrid's."], "members": [{"member": "Et", "r²SCAN+rVV10": -1.21, "CCSD(T) on a cluster": -1.27, "HSE06-D3(BJ)": -1.26, "rev-vdW-DF2": -0.99, "RPBE": 0.24, "ωB97M-V": -1.23}, {"member": "Me", "r²SCAN+rVV10": -1.08, "CCSD(T) on a cluster": -1.11, "HSE06-D3(BJ)": -1.14, "rev-vdW-DF2": -0.89, "RPBE": -0.09, "ωB97M-V": -1.06}], "agreement": {"margin": 0.03, "all methods but CCSD(T) on a cluster and RPBE": {"on_each_member's_sign": {"agree": 2, "disagree": 0}, "on_each_pair's_order": {"agree": 1, "disagree": 0}}, "all methods": {"on_each_member's_sign": {"agree": 1, "disagree": 1}, "on_each_pair's_order": {"agree": 0, "disagree": 1}}, "HSE06-D3(BJ) against r²SCAN+rVV10": {"on_each_member's_sign": {"agree": 2, "disagree": 0}, "on_each_pair's_order": {"agree": 1, "disagree": 0}, "mean_difference": -0.055, "mean_absolute_difference_as_percent_of_the_mean_size": 4.8, "mean_absolute_difference_in_changes_between_members_as_percent_of_their_mean_size": 7.7}, "rev-vdW-DF2 against r²SCAN+rVV10": {"on_each_member's_sign": {"agree": 2, "disagree": 0}, "on_each_pair's_order": {"agree": 1, "disagree": 0}, "mean_difference": 0.205, "mean_absolute_difference_as_percent_of_the_mean_size": 17.9, "mean_absolute_difference_in_changes_between_members_as_percent_of_their_mean_size": 23.1}, "ωB97M-V against r²SCAN+rVV10": {"on_each_member's_sign": {"agree": 2, "disagree": 0}, "on_each_pair's_order": {"agree": 1, "disagree": 0}, "mean_difference": 0.0, "mean_absolute_difference_as_percent_of_the_mean_size": 1.7, "mean_absolute_difference_in_changes_between_members_as_percent_of_their_mean_size": 30.8}, "CCSD(T) on a cluster against r²SCAN+rVV10": {"on_each_member's_sign": {"agree": 2, "disagree": 0}, "on_each_pair's_order": {"agree": 1, "disagree": 0}, "mean_difference": -0.045, "mean_absolute_difference_as_percent_of_the_mean_size": 3.9, "mean_absolute_difference_in_changes_between_members_as_percent_of_their_mean_size": 23.1}, "RPBE against r²SCAN+rVV10": {"on_each_member's_sign": {"agree": 1, "disagree": 1}, "on_each_pair's_order": {"agree": 0, "disagree": 1}, "mean_difference": 1.22, "mean_absolute_difference_as_percent_of_the_mean_size": 106.6, "mean_absolute_difference_in_changes_between_members_as_percent_of_their_mean_size": 353.8}}}, {"quantity": "the reaction energy, in eV", "methods_and_checks": ["Plane-wave PAW DFT on slabs in the DFT code, with no zero-point terms. A learned potential proposed the structures, r²SCAN+rVV10 converged them, and any other method is a single point on those. This sort of step missed our check against measurements. Against 4 measured apparent activation energies, of silanes with silica's OH and of water with Al–CH₃, with zero-point terms added, r²SCAN+rVV10 was off by 0.27 eV on average (31% of their mean size), and too low in 2. On the same structures the error was 0.26 eV (30%) in HSE06-D3(BJ), 0.28 eV (33%) in rev-vdW-DF2, 0.48 eV (56%) in RPBE. Of 5 differences over 0.3 eV between those cases, r²SCAN+rVV10 had the right sign in 3, and was off by 0.45 eV (55%) on average. One reference was measured in supercritical CO₂, and one is our slope through two measured rates. No barrier of a metal precursor, or on a nitride, was checked. As a rough test of energies, one molecule's ligand exchanges in r²SCAN+rVV10 released this share of a whole cycle's measured heat, which includes the film's condensation: 72% for Al₂O₃. RPBE has no dispersion term, so can put a state that dispersion binds, as it does a large adsorbed molecule, far too high. The methods' agreement is therefore also counted without it. A value “on a cluster” is a hybrid's on the slab, corrected to the named method on a cluster that is cut from it, and so isn't independent of that hybrid's."], "members": [{"member": "Et", "note": "In RPBE another of its products lies lower.", "r²SCAN+rVV10": -1.2, "HSE06-D3(BJ)": -1.25, "rev-vdW-DF2": -0.95, "RPBE": 0.28, "ωB97M-V": -1.21}, {"member": "Me", "r²SCAN+rVV10": -0.95, "CCSD(T) on a cluster": -0.99, "HSE06-D3(BJ)": -1.01, "rev-vdW-DF2": -0.9, "RPBE": -0.48, "ωB97M-V": -0.92}], "agreement": {"margin": 0.03, "all methods but RPBE and CCSD(T) on a cluster": {"on_each_member's_sign": {"agree": 2, "disagree": 0}, "on_each_pair's_order": {"agree": 1, "disagree": 0}}, "all methods": {"on_each_member's_sign": {"agree": 1, "disagree": 1}, "on_each_pair's_order": {"agree": 0, "disagree": 1}}, "HSE06-D3(BJ) against r²SCAN+rVV10": {"on_each_member's_sign": {"agree": 2, "disagree": 0}, "on_each_pair's_order": {"agree": 1, "disagree": 0}, "mean_difference": -0.055, "mean_absolute_difference_as_percent_of_the_mean_size": 5.1, "mean_absolute_difference_in_changes_between_members_as_percent_of_their_mean_size": 4.0}, "rev-vdW-DF2 against r²SCAN+rVV10": {"on_each_member's_sign": {"agree": 2, "disagree": 0}, "on_each_pair's_order": {"agree": 1, "disagree": 0}, "mean_difference": 0.15, "mean_absolute_difference_as_percent_of_the_mean_size": 14.0, "mean_absolute_difference_in_changes_between_members_as_percent_of_their_mean_size": 80.0}, "ωB97M-V against r²SCAN+rVV10": {"on_each_member's_sign": {"agree": 2, "disagree": 0}, "on_each_pair's_order": {"agree": 1, "disagree": 0}, "mean_difference": 0.01, "mean_absolute_difference_as_percent_of_the_mean_size": 1.9, "mean_absolute_difference_in_changes_between_members_as_percent_of_their_mean_size": 16.0}, "RPBE against r²SCAN+rVV10": {"on_each_member's_sign": {"agree": 1, "disagree": 1}, "on_each_pair's_order": {"agree": 0, "disagree": 1}, "mean_difference": 0.975, "mean_absolute_difference_as_percent_of_the_mean_size": 90.7, "mean_absolute_difference_in_changes_between_members_as_percent_of_their_mean_size": 404.0}}}]}